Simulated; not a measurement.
{"formula": "Lu3Mg2MnS8", "space_group": "R-3m", "property": "Bader charges", "method": {"name": "r²SCAN, with Bader's analysis of the density", "program": "our DFT code", "known_error": "In our tests on over 100 crystals, our DFT code's and VASP's mean charges of an element differed by 0.01 e in the median, and by about 0.3 e at most, in perchlorates, where our DFT code's match a calculation with all the electrons."}, "notes": ["Sites are numbered by element in the order of the structure's list, and are given only where an element's atoms differ by 0.05 e or more.", "A Bader charge is not an oxidation state: in a salt it's usually smaller, and in an alloy it also counts how the atoms share the space.", "Our own script averages the atoms' charges, and gives any maximum of the density on a bond between two like atoms of a non-metal or metalloid to those atoms.", "Electrons between the atoms, as in an electride, count as an atom's unless the density has a maximum there.", "The remaining notes are on the crystal's structure and ground state.", "Without a U, r²SCAN can turn an insulating sulfide or selenide with moments into a metal, as r²SCAN did GaV₄S₈ in our tests, though most such metals had no gap in HSE06 either.", "r²SCAN can give a metal moments that are too large, or that the real one lacks, and can choose the wrong order."], "caution": "The crystal's structure or ground state is in some doubt; see the notes after the results.", "values": {"mean_charges_e": {"Lu": 2.0, "Mg": 1.69, "Mn": 1.38, "S": -1.34}, "charges_of_unlike_sites_e": {"S1": -1.42, "S2": -1.32}, "mean_basin_volumes_Å3": {"Lu": 13.5, "Mg": 6.7, "Mn": 10.8, "S": 31.3}}, "structure": {"cell": {"a": 7.673, "c": 18.514}, "sites": [["Lu", "9d", 0.5, 0, 0.5], ["Mg", "6c", 0, 0, 0.375], ["Mn", "3a", 0, 0, 0], ["S", "6c", 0, 0, 0.2444], ["S", "18h", 0.1546, 0.8454, 0.0804]], "relaxed_in": "r²SCAN", "starting_structure": "a calculated one from the Materials Project"}, "ground_state": {"method": "r²SCAN", "program": "our DFT code", "energy_above_hull_meV_per_atom": 50, "magnetic_order": "ferromagnetic"}, "notes_on_the_results": {"notes": ["The remaining notes are on the crystal's structure and ground state.", "The Mn ions lie on a symmetry axis and, by a rough count from the net moment, may have their d level partly filled. Uniform strains that split it led to no clearly lower state, but no run started from a Jahn–Teller distortion that alternates from ion to ion. So r²SCAN could have missed a gap that needs such a distortion, or an order of the orbitals or charges."]}, "run_times": {"this_property": ["Our DFT code, r²SCAN single point with Bader charges (14 atoms, 8×8×8 k-mesh, spin-polarised): 79 s on 16 vCPUs (Intel Xeon)."]}}